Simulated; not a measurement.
{"formula": "LiAg3Mn2O6", "space_group": "C2/m", "property": "refractive index and optical absorption", "method": {"name": "r²SCAN+U by independent particles, moved to HSE06's gap, without excitons, local fields, phonons or spin–orbit coupling", "program": "dft", "known_error": "We have no test on magnets, and in our tests on 54 other crystals with direct gaps over 1.2 eV, it missed the refractive index measured below the gap by 3% on average."}, "notes": ["In a magnet one shift for all transitions is crude, and those within an ion's own shell, which colour many such crystals, are missing.", "The onsets share the error of HSE06's gap. In our tests on 44 magnetic insulators of 3d metals, HSE06 missed the measured gap, mostly an edge of absorption, by 0.7 eV on average, and was usually too wide.", "The remaining notes are on the crystal's structure and ground state.", "In our tests on oxides, the gap in r²SCAN with a U missed measured ones by 0.5 eV on average, and was about as often too wide as too narrow.", "r²SCAN+U can choose the wrong magnetic order, or give one to a crystal that really has none."], "structure": {"cell": {"a": 5.062, "b": 8.758, "c": 6.388, "beta": 105.38}, "sites": [["Li", "2a", 0, 0, 0], ["Ag", "2d", 0, 0.5, 0.5], ["Ag", "4h", 0, 0.1688, 0.5], ["Mn", "4g", 0, 0.3333, 0], ["O", "4i", 0.4132, 0, 0.1627], ["O", "8j", 0.1248, 0.1784, 0.838]], "relaxed_in": "r²SCAN+U (U = 1.7 eV on Mn)", "starting_structure": "a calculated one, made by putting other elements into a structure from the Materials Project or the Crystallography Open Database and relaxing it with the learned potential PET-OMat"}, "values": {"refractive_index_at_long_wavelengths": 2.7, "electronic_permittivity": 7.3, "refractive_index_at_589_nm": 3.01, "refractive_index_at_589_nm_by_polarisation": {"perpendicular to the ab plane": 2.91, "along a": 3.06, "along b": 3.07}, "birefringence_at_long_wavelengths": 0.087, "birefringence_at_589_nm": 0.159, "abbe_number": null, "onset_of_direct_absorption_at_1_per_μm_eV": 2.56, "onset_above_band_gap_eV": 0.53, "onset_of_direct_absorption_at_10_per_μm_eV": 2.84, "direct_absorption_at_589_nm_per_μm": 0, "efficiency_of_an_ideal_solar_cell_0.5_μm_thick_by_direct_absorption_percent": 9.5}, "ground_state": {"method": "r²SCAN+U", "program": "dft", "energy_above_hull_meV_per_atom": 0, "magnetic_order": "antiferromagnetic"}, "notes_on_the_results": {"notes": ["Every transition is moved up by 0.86 eV, which makes the least direct gap 2.37 eV, as in HSE06. The band gap in HSE06 is 2.03 eV, and without phonons nothing is absorbed between the two.", "The transition across r²SCAN+U's least direct gap is forbidden or nearly so: its Kane energy 2|p|²/m is under 0.01 eV. The first transition at that point whose mean Kane energy is 1 eV or more lies 1.44 eV higher.", "Some polarisation reaches 1 per μm at 2.49 eV, and at 2.58 eV all of them do, a spread of 0.09 eV. The first polarisation lies at 12° from c and the last along b, 90° apart.", "Up to 9 eV, the mean ε₂, smoothed by 0.1 eV, has peaks of 8.3 at 3.2 eV and 12 at 5.2 eV.", "The mean index rises by 0.4506 from 656 to 486 nm, for an Abbe number of 4.5, which doesn't count, since the crystal absorbs at or near those wavelengths.", "Sunlight (AM1.5G) offers 14.0 mA/cm² above the band gap of 2.03 eV, of which a film 500 nm thick on a mirror, with no reflection at its front, absorbs 6.0 by direct transitions. With only the radiative loss of a perfect absorber with that gap, a film's efficiency would be 9.5%. With so indirect a gap a real film also absorbs with a phonon's help, as silicon does, and could be far more efficient."]}, "run_times": {"this_property": ["HSE06 single point with band energies (24 atoms, 30 k-points, bands at 5 k-points, spin-polarised): 77 s on 16 vCPUs (Intel Xeon).", "r²SCAN+U single point with independent-particle optics (24 atoms, 144 k-points, 72-point k-mesh for the optics, 210 bands, k·p interpolation between the k-points, spin-polarised): 2.0 min on 16 vCPUs (Intel Xeon).", "r²SCAN+U single point with independent-particle optics (24 atoms, 144 k-points, 1 k-point for the optics, 53 empty bands, spin-polarised): 33 s on 16 vCPUs (Intel Xeon).", "Together these used 62 vCPU-minutes."]}}